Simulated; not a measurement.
{"formula": "C18H16CuNa2O16", "space_group": "P-1", "property": "refractive index and optical absorption", "method": {"name": "r²SCAN+rVV10 by independent particles, moved to HSE06's gap, without excitons, local fields, phonons or spin–orbit coupling", "program": "dft", "known_error": "We have no test on magnets, and in our tests on 54 other crystals with direct gaps over 1.2 eV, it missed the refractive index measured below the gap by 3% on average."}, "notes": ["In a magnet one shift for all transitions is crude, and those within an ion's own shell, which colour many such crystals, are missing. Local fields, which are strong in a molecule or a molecular ion, would lower the index most along its bonds, and can halve the birefringence, though they hardly changed a carbonate's.", "The onsets share the error of HSE06's gap. In our tests on nine magnetic oxides of copper, HSE06's gap was always wider than the measured one, by 1.4 eV on average.", "Coordinates of k are in the reciprocal axes of the conventional cell.", "The remaining notes are on the crystal's structure and ground state.", "r²SCAN binds monovalent Cu in oxides too weakly against divalent Cu and the metal, by about 0.1 eV for each Cu atom in our test against measurement. So it makes Cu₂O unstable against CuO and Cu, though the real one is stable.", "Without a U, the gap in r²SCAN+rVV10 of a compound with moments on an open d shell can be several times too narrow.", "r²SCAN+rVV10 can choose the wrong magnetic order, or give one to a crystal that really has none."], "caution": "The crystal's structure or ground state is in some doubt; see the notes after the results.", "structure": {"cell": {"a": 6.736, "b": 6.783, "c": 11.875, "alpha": 105.26, "beta": 93.48, "gamma": 108.53}, "sites": [["Na", "2i", 0.3847, 0.3503, 0.8762], ["Cu", "1a", 0, 0, 0], ["H", "2i", 0.0145, 0.394, 0.7714], ["H", "2i", -0.0029, 0.7019, 0.5841], ["H", "2i", 0.0605, 0.8408, 0.2112], ["H", "2i", 0.1693, 0.4705, 0.0934], ["H", "2i", 0.129, 0.2137, 0.6352], ["H", "2i", 0.1905, 0.6834, 0.413], ["H", "2i", 0.2176, 0.6585, 0.0358], ["H", "2i", 0.2326, 0.1533, 0.3555], ["C", "2i", 0.1462, 0.8011, 0.81], ["C", "2i", 0.1655, 0.732, 0.5976], ["C", "2i", 0.2726, 0.7219, 0.5015], ["C", "2i", 0.2733, 0.7835, 0.711], ["C", "2i", 0.3923, 0.1437, 0.1528], ["C", "2i", 0.4003, 0.2493, 0.5869], ["C", "2i", 0.4012, 0.1838, 0.3683], ["C", "2i", 0.4897, 0.7626, 0.5181], ["C", "2i", 0.4925, 0.8267, 0.7286], ["O", "2i", -0.0076, 0.639, 0.8106], ["O", "2i", 0.046, 0.2579, 0.7575], ["O", "2i", 0.1951, 0.9882, 0.8848], ["O", "2i", 0.2034, -0.0029, 0.1232], ["O", "2i", 0.195, 0.2089, 0.5609], ["O", "2i", 0.253, 0.5325, 0.0388], ["O", "2i", 0.4776, 0.2624, 0.0942], ["O", "2i", 0.492, 0.2909, 0.6869]], "relaxed_in": "r²SCAN+rVV10", "starting_structure": "a measured one from the Crystallography Open Database"}, "values": {"refractive_index_at_long_wavelengths": 1.72, "electronic_permittivity": 2.95, "refractive_index_at_589_nm": 1.75, "refractive_index_at_589_nm_by_polarisation": {"at 7° from b": 1.56, "at 29° from a": 1.8, "at 19° from c": 1.89}, "birefringence_at_long_wavelengths": 0.289, "birefringence_at_589_nm": 0.327, "abbe_number": 27, "onset_of_direct_absorption_at_1_per_μm_eV": 3.81, "onset_above_band_gap_eV": 0.18, "onset_of_direct_absorption_at_10_per_μm_eV": 4.74, "direct_absorption_at_589_nm_per_μm": 0, "efficiency_of_an_ideal_solar_cell_0.5_μm_thick_by_direct_absorption_percent": 0.2}, "ground_state": {"method": "r²SCAN+rVV10", "program": "dft", "energy_above_hull_meV_per_atom": 125, "magnetic_order": "ferromagnetic", "kind_of_order_is_decided_in_this_method": false}, "notes_on_the_results": {"notes": ["Every transition is moved up by 1.57 eV, which makes the least direct gap 3.78 eV, as in HSE06. The band gap in HSE06 is 3.63 eV, and without a phonon or the flip of a spin nothing is absorbed between the two.", "The transition across r²SCAN+rVV10's least direct gap, at the zone-boundary point k = (0, 0, 0.5), is forbidden or nearly so: its Kane energy 2|p|²/m is under 0.01 eV. The first transition at that point whose mean Kane energy is 1 eV or more lies 1.38 eV higher.", "Some polarisation reaches 1 per μm at 3.79 eV, and at 5.27 eV all of them do, a spread of 1.49 eV. The first polarisation lies at 35° from a and the last at 9° from b, 83° apart. In between, the strongest absorption falls back to 1.8 per μm, at 4.06 eV.", "Up to 11 eV, the mean ε₂, smoothed, has peaks of 0.75 at 4.9 eV, 3.1 at 6.0 eV and 1.6 at 8.5 eV.", "The remaining notes are on the crystal's structure and ground state.", "Its volume ends 5% smaller than in the measured structure from which it began.", "The magnetic order is undecided, since the lowest states are too close to rank with confidence."]}, "run_times": {"this_property": ["HSE06 single point with band energies (53 atoms, 18 k-points, bands at 6 k-points, spin-polarised): 94 s on 16 vCPUs (AMD EPYC).", "r²SCAN+rVV10 single point with independent-particle optics, 2 runs (53 atoms, 96 k-points, spin-polarised): 2.1 min (1 k-point for the optics, 68 empty bands) and 47 min (123 empty bands) on 16 vCPUs (AMD EPYC).", "Together these used 13 vCPU-hours."]}}